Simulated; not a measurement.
{"formula": "Cu3ScTe4", "space_group": "P-43m", "property": "optical response and colour of a metal", "method": {"name": "r²SCAN+rVV10", "program": "dft", "known_error": "In our tests on 21 metals, its reflectance near 633 nm missed the measured one by 4 percentage points in the median, but by 19 to 28 in copper, TiN and AuAl₂, and in an earlier test by 38 in VN."}, "notes": ["The spectrum is that of independent particles, without local fields or spin–orbit coupling. The free electrons' damping isn't calculated, but taken as 0.1 eV. The transitions between bands are smeared by 0.1 eV, and their lifetimes, which would smooth peaks and dips, are left out.", "A reflectance is a flat surface's at normal incidence, and the colour is that of its mirror reflection in daylight. They and ε are means over polarisations. The film is free-standing and has that mean ε, and the sunlight is AM1.5G. The sphere is far smaller than the wavelength, and a value for a range is a mean over photon energy. The dip is the lowest clear local minimum from 390 to 750 nm, and its place is only rough.", "r²SCAN+rVV10 puts the filled d bands of Cu too high, so any transitions from them begin too low, in a true metal by some tenths of an eV.", "The lowest plasmon is taken as the first energy at which ε₁ rises through zero with an ε₂ under 2, or under 5 if that zero is sharp. The strongest peak of energy loss can lie far higher. Over 8 eV ε₁ often grazes zero, so the plasmon can be many eV wide, and another zero could have counted. Its energy hasn't been tested against measurement."], "values": {"unscreened_plasma_energy_of_free_electrons_eV": 3.6, "lowest_plasmon_eV": 15.55, "interband_onset_eV": null, "reflectance_percent": {"450 nm": 33, "550 nm": 20, "633 nm": 13, "650 nm": 12}, "permittivity_at_633_nm": {"ε1": 4.0, "ε2": 1.5}, "dip_in_reflectance": {"wavelength_nm": 710, "reflectance_percent": 8}, "interband_ε2": {"0.5 eV": 23, "0.75 eV": 16, "1 eV": 6.5, "1.25 eV": 3.3, "1.5 eV": 2.0, "2 eV": 1.2, "3 eV": 10, "5 eV": 5.9}, "colour_CIELAB": {"L*": 52, "a*": -6, "b*": -20, "C*": 21}, "sunlight_absorbed_by_an_opaque_piece_percent": 61, "daylight_through_a_10_nm_film_percent": 80, "absorption_of_a_small_sphere_in_water_um2_per_um3": {"400 to 700 nm": 5.8, "700 to 1350 nm": 21}, "mean_interband_ε2_from_800_to_2500_nm": 9.6}, "structure": {"cell": {"a": 5.87}, "sites": [["Cu", "3c", 0, 0.5, 0.5], ["Sc", "1b", 0.5, 0.5, 0.5], ["Te", "4e", 0.2292, 0.2292, 0.2292]], "relaxed_in": "r²SCAN+rVV10", "starting_structure": "a calculated one from the Alexandria database"}, "ground_state": {"method": "r²SCAN+rVV10", "program": "dft", "energy_above_hull_meV_per_atom": 116, "magnetic_order": "none"}, "notes_on_the_results": {"notes": ["The mean ε₁ first rises through zero at 1.56 eV, but with an ε₂ of 2.3 that is too damped to count as a plasmon. With such a loss a zero counts only if its width is under a fifth of its energy, and this one's width is 0.41 eV. The lowest zero that is sharp, or has little loss, is the plasmon at 15.55 eV.", "Up to 8 eV, the mean ε₂ of the transitions between bands has local peaks of 26 at 0.6 eV, 12 at 3.4 eV and 8.8 at 6.1 eV. It is already over 1 at 0.3 eV, the lowest energy that is looked at, so no onset is given. But it falls under 1 higher up. Counting only energies below 5 eV, it stays there longest from 2.07 eV, and that stretch ends at 2.36 eV. A clear window, in which it stays under 1 just above the plasmon, is looked for only where the plasmon lies under 5 eV.", "Between 0.5 and 5 eV, a small sphere of it in water absorbs with its most prominent peak at 1.37 eV, where its cross-section for each volume is 49 μm² per μm³ and ε is −2.9 + 2.9i. The sphere's plasmon needs ε₁ near −3.5 and a small ε₂."]}, "run_times": {"this_property": ["r²SCAN+rVV10 single point with independent-particle optics (8 atoms, 500 k-points, 129 bands, k·p interpolation between the k-points): 93 s on 4 vCPUs (Intel Xeon)."]}}